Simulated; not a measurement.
{"formula": "Zr2RuGa3", "space_group": "P6_3/mmc", "property": "Bader charges", "method": {"name": "r²SCAN, with Bader's analysis of the density", "program": "our DFT code", "known_error": "In our tests on over 100 crystals, our DFT code's and VASP's mean charges of an element differed by 0.01 e in the median, and by about 0.3 e at most, in perchlorates, where our DFT code's match a calculation with all the electrons."}, "notes": ["A Bader charge is not an oxidation state: in a salt it's usually smaller, and in an alloy it also counts how the atoms share the space.", "Our own script averages the atoms' charges, and gives any maximum of the density on a bond between two like atoms of a non-metal or metalloid to those atoms.", "Electrons between the atoms, as in an electride, count as an atom's unless the density has a maximum there."], "caution": "The crystal's structure or ground state is in some doubt; see the notes after the results.", "structure": {"cell": {"a": 5.243, "c": 8.412}, "sites": [["Zr", "4f", "1/3", "2/3", 0.0573], ["Ru", "2a", 0, 0, 0], ["Ga", "6h", 0.832, 0.664, 0.25]], "relaxed_in": "r²SCAN", "starting_structure": "a calculated one from the Alexandria database"}, "values": {"mean_charges_e": {"Zr": 1.28, "Ru": -1.35, "Ga": -0.4}, "mean_basin_volumes_Å3": {"Zr": 15.6, "Ru": 20.7, "Ga": 16.0}}, "ground_state": {"method": "r²SCAN", "program": "our DFT code", "energy_above_hull_meV_per_atom": 26, "magnetic_order": "ferromagnetic"}, "notes_on_the_results": {"notes": ["The remaining notes are on the crystal's structure and ground state.", "DFT often gives a metal weak moments that the real one lacks, so this one's may not be real."]}, "run_times": {"this_property": ["Our DFT code, r²SCAN single point with Bader charges (12 atoms, 600 k-points, spin-polarised): 29 s on 16 vCPUs (AMD EPYC)."]}}